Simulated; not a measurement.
{"formula": "Sr2NiIr3Sn4", "space_group": "P-4m2", "property": "Mössbauer parameters", "of": {"nucleus": "119Sn"}, "method": {"name": "r²SCAN", "program": "dft", "known_error": "In our tests its isomer shifts missed 27 measured ones by 0.12 mm/s on average, and its splittings were typically a quarter off, and too large for tin(II)."}, "notes": ["The parameters are for atoms at rest. Velocities are for the γ ray of 23.87 keV. The splitting has the sign of eQVzz, for the excited level's tabulated quadrupole moment Q of −132 mb (Stone, IAEA, INDC(NDS)-0833, 2021). A site's number counts its element's sites in the structure's order.", "The isomer shift is against CaSnO₃ or SnO₂, from the density at the nucleus by a straight line that is fitted to the measured shifts of 27 sites. How well it ranks similar crystals hasn't been tested.", "Spin–orbit coupling is left out, which can move the gradients at and beside Ir and Sn. In our tests it moved some heavy elements' by next to nothing, and Bi's in Bi₂Se₃ by over half."], "structure": {"cell": {"a": 4.562, "c": 10.635}, "sites": [["Sr", "2g", 0, 0.5, 0.2429], ["Ni", "1a", 0, 0, 0], ["Ir", "1b", 0.5, 0.5, 0], ["Ir", "2g", 0, 0.5, 0.6312], ["Sn", "1c", 0.5, 0.5, 0.5], ["Sn", "1d", 0, 0, 0.5], ["Sn", "2g", 0, 0.5, 0.8798]], "relaxed_in": "r²SCAN", "starting_structure": "a calculated one from the Alexandria database"}, "values": {"sites": {"Sn1": {"isomer_shift_mm_per_s": 1.64, "quadrupole_splitting_mm_per_s": 0.63, "Vzz_1e21_V_per_m2": -7.6, "asymmetry": 0, "Vzz_axis": "along c"}, "Sn2": {"isomer_shift_mm_per_s": 1.63, "quadrupole_splitting_mm_per_s": 0.53, "Vzz_1e21_V_per_m2": -6.36, "asymmetry": 0, "Vzz_axis": "along c"}, "Sn3": {"isomer_shift_mm_per_s": 1.62, "quadrupole_splitting_mm_per_s": -0.65, "Vzz_1e21_V_per_m2": 7.69, "asymmetry": 0.4, "Vzz_axis": "at right angles to c"}}, "mean_isomer_shift_mm_per_s": 1.63}, "ground_state": {"method": "r²SCAN", "program": "dft", "energy_above_hull_meV_per_atom": 30, "magnetic_order": "none"}, "notes_on_the_results": {"notes": ["By Löwdin's projections, Sn1's valence shell holds 1.33 s and 2.62 p electrons, of which the p orbital along the axis of Vzz holds 0.97 electrons, and the two across it 0.82 each on average; Sn2's valence shell holds 1.33 s and 2.62 p electrons, of which the p orbital along the axis of Vzz holds 0.97 electrons, and the two across it 0.83 each on average; Sn3's valence shell holds 1.35 s and 2.88 p electrons, of which the p orbital along the axis of Vzz holds 0.97 electrons, and the two across it 0.96 each on average. These counts move charge from anions to cations, so they compare only between sites with like neighbours, and to about 0.03 electron. In our tests an imbalance of under 0.2 electron followed the gradient poorly. In a few test crystals an s electron was worth about +3.6 mm/s of shift, and a p electron −0.4."]}, "run_times": {"this_property": ["r²SCAN single point with electric field gradients (10 atoms, 1,800 k-points): 28 s on 16 vCPUs (AMD EPYC).", "r²SCAN single point with electric field gradients (10 atoms, 784 k-points): 66 s on 4 vCPUs (AMD EPYC).", "r²SCAN single point (10 atoms, 384 k-points): 48 s on 4 vCPUs (AMD EPYC).", "Together these used 15 vCPU-minutes."]}}